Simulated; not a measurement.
{"formula": "Ca2V2O7", "space_group": "P-1", "property": "Bader charges", "method": {"name": "r²SCAN, with Bader's analysis of the density", "program": "our DFT code", "known_error": "In our tests on over 100 crystals, our DFT code's and VASP's mean charges of an element differed by 0.01 e in the median, and by about 0.3 e at most, in perchlorates, where our DFT code's match a calculation with all the electrons."}, "notes": ["Sites are numbered by element in the order of the structure's list, and are given only where an element's atoms differ by 0.05 e or more.", "A Bader charge is not an oxidation state: in a salt it's usually smaller, and in an alloy it also counts how the atoms share the space.", "Our own script averages the atoms' charges, and gives any maximum of the density on a bond between two like atoms of a non-metal or metalloid to those atoms.", "The remaining notes are on the crystal's structure and ground state.", "In our tests on thirteen oxides of pentavalent V, the gap in r²SCAN was from 13% narrower than the measured one to 30% wider, and more often wider."], "structure": {"cell": {"a": 6.661, "b": 6.942, "c": 7.023, "alpha": 85.83, "beta": 63.81, "gamma": 82.68}, "sites": [["Ca", "2i", 0.236, 0.448, 0.2374], ["Ca", "2i", 0.244, 0.841, 0.8293], ["V", "2i", 0.2246, 0.9492, 0.3447], ["V", "2i", 0.3021, 0.3335, 0.7337], ["O", "2i", 0.0384, 0.9045, 0.63], ["O", "2i", 0.1402, 0.1809, 0.9214], ["O", "2i", 0.1555, 0.4465, 0.6036], ["O", "2i", 0.2547, 0.7861, 0.1711], ["O", "2i", 0.3643, 0.5061, 0.8603], ["O", "2i", 0.3886, 0.1294, 0.2379], ["O", "2i", 0.4524, 0.8, 0.4364]], "relaxed_in": "r²SCAN", "starting_structure": "a calculated one from the Materials Project"}, "values": {"mean_charges_e": {"Ca": 1.65, "V": 2.28, "O": -1.12}, "charges_of_unlike_sites_e": {"O1": -1.14, "O2": -1.12, "O3": -1.15, "O4": -1.03, "O5": -1.21, "O6": -1.08, "O7": -1.14}, "mean_basin_volumes_Å3": {"Ca": 12.0, "V": 7.2, "O": 15.2}}, "ground_state": {"method": "r²SCAN", "program": "our DFT code", "energy_above_hull_meV_per_atom": 0, "magnetic_order": "none"}, "run_times": {"this_property": ["Our DFT code, r²SCAN single point with Bader charges (22 atoms, 150 k-points): 10 s on 16 vCPUs (AMD EPYC)."]}}